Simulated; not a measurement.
{"formula": "Cs3AgSe2", "space_group": "R-3c", "property": "relaxed structure and formation energy", "method": {"name": "r²SCAN+rVV10", "program": "dft", "known_error": "On compounds with a large volume per atom in our tests, it missed measured formation enthalpies by 0.06 eV per atom and volumes by 1.7% on average. Its competing phases and elements may have used any of our builds. Put on one zero, their energies agreed within 0.13 meV per atom in nine of ten, but about one magnetic run in fifty ended in another state."}, "notes": ["A learned potential took the relaxation's first steps, and DFT finished it. No distortion of lower symmetry was looked for, except any that an order of spins or orbitals brings, so the crystal may be unstable against one.", "The hull is built from a list of measured and predicted phases of these elements, in the same method. Most of those were relaxed by a learned potential and then loosely by DFT, which in a few left the potential's cell as it was.", "In our tests the cohesive energies of 22 transition metals missed by 0.4 eV per atom on average, and a compound carries its elements' errors in proportion.", "The formation energy is relative to bcc Cs, fcc Ag and trigonal Se.", "Our list of phases has no other structure of this formula, so none was compared.", "r²SCAN+rVV10 puts Cu's and Ag's filled d levels too high, so such a compound's gap is typically 0.6 to 1.1 eV too narrow, and can close."], "structure": {"cell": {"a": 9.68, "c": 19.349}, "sites": [["Cs", "18e", 0.2811, 0, 0.25], ["Ag", "6b", 0, 0, 0], ["Se", "12c", 0, 0, 0.1266]], "relaxed_in": "r²SCAN+rVV10", "before_relaxation": {"source": "a calculated one, made by putting other elements into a structure from the Materials Project or the Crystallography Open Database and relaxing it with the learned potential PET-OMat", "space_group": "R-3c", "cell": {"a": 9.874, "c": 19.888}, "sites": [["Cs", "18e", 0.2812, 0, 0.25], ["Ag", "6b", 0, 0, 0], ["Se", "12c", 0, 0, 0.1247]]}}, "values": {"formation_energy_eV_per_atom": -1.07, "energy_above_hull_meV_per_atom": 0, "cohesive_energy_eV_per_atom": 2.89, "band_gap_eV": 2.21, "gap_is_direct": true, "least_direct_gap_eV": 2.21, "density_g_per_cm3": 4.22, "volume_Å3_per_atom": 43.61, "magnetic_order": "none", "dimensions_of_bonding": 3, "is_polar": false, "nearest_neighbours_Å": {"Ag–Se": 2.45, "Cs–Se": 3.61}, "neighbours": {"Cs": "4 Se (2 at 3.61 and 2 at 3.62 Å) [CsSe₄, with angles of 83, 107, 108 and 127°]", "Ag": "2 Se at 2.45 Å (180° apart)", "Se": "1 Ag at 2.45 Å and 6 Cs (3 at 3.61 and 3 at 3.62 Å)"}, "shortest_distances_of_other_pairs_Å": {"Cs–Ag": 3.86}, "lowest_mixture_of_other_formulas": [{"formula": "Cs2Se", "space_group": "Pnma", "share_of_atoms": 0.625, "formation_energy_eV_per_atom": -1.319, "structure_is_from": "the Materials Project"}, {"formula": "Cs2Ag4Se3", "space_group": "C2/m", "share_of_atoms": 0.375, "formation_energy_eV_per_atom": -0.629, "structure_is_by_analogy": true}], "energy_above_that_mixture_meV_per_atom": -9}, "notes_on_the_results": {"notes": ["The relaxed crystal is itself among the listed phases, one from OQMD.", "No moments survive from a start with parallel spins.", "The band gap is direct, at Γ."]}, "run_times": {"relaxation_and_ground_state": ["The learned potential PET-MAD, first guess at the structure, which DFT may not use (12 atoms): 12 s on 4 vCPUs (AMD EPYC).", "r²SCAN+rVV10 single point (12 atoms, 3×3×3 k-mesh, spin-polarised): 13 s on 4 vCPUs (Intel Xeon 6975P-C).", "r²SCAN+rVV10 relaxation, 2 runs (12 atoms): 19 s (3×3×3 k-mesh, 6 steps) and 30 s (80 k-points, 2 steps) on 4 vCPUs (Intel Xeon).", "r²SCAN+rVV10 single point with band energies, 2 runs (12 atoms, 3×3×3 k-mesh): 15 s (bands at 3 k-points) and 25 s (bands at 35 k-points) on 4 vCPUs (Intel Xeon).", "Together these used 7.6 vCPU-minutes."]}}